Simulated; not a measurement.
{"formula": "RaSrF4", "space_group": "I4_1/amd", "property": "spin–orbit splittings at the band edges", "method": {"name": "r²SCAN with spin–orbit coupling", "program": "dft", "known_error": "In our tests on 11 semiconductors with no atom heavier than tellurium, r²SCAN's split-off energies were typically 5% under the measured ones (in Carrier and Wei, arXiv:cond-mat/0403409), while its gaps are usually too narrow, and its spin splittings have had only one test against measurement (Sakano et al., arXiv:1205.3005)."}, "notes": ["The bands, and so the gap, were made self-consistent with spin–orbit coupling, with no atom moved.", "The crystal has an inversion, which with time reversal keeps every level twofold, so no band's spins are split.", "Coordinates of k are in the reciprocal axes of the conventional cell.", "The remaining notes are on the crystal's structure and ground state.", "Nearly all the compounds of Ra from which the hull is built are copies of like elements' compounds, so a missing competing phase is likelier than usual.", "The gap of a halide in r²SCAN is typically 25 to 35% too narrow, by our tests.", "With spin–orbit coupling a gap in r²SCAN is usually too narrow, so it needn't be nearer the real one than the gap without."], "values": {"r²SCAN_gap_without_the_coupling_eV": 6.77, "r²SCAN_gap_with_the_coupling_eV": 6.63, "valence_top_at": "zone-boundary point k = (0.5, 0, 0.5)", "conduction_bottom_at": "Γ", "valence_spin_splitting_meV": 0, "valence_spin_splitting_coefficient_α_eV_Å": 0, "conduction_spin_splitting_meV": 0, "conduction_spin_splitting_coefficient_α_eV_Å": 0}, "structure": {"origin_choice": 2, "cell": {"a": 6.13, "c": 12.035}, "sites": [["Ra", "4a", 0, 0.75, 0.125], ["Sr", "4b", 0, 0.25, 0.375], ["F", "16f", 0.2742, 0, 0]], "relaxed_in": "r²SCAN", "starting_structure": "a guess, made by putting other elements into another crystal's structure, with its cell estimated from like compounds, by learned potentials and a fit to DFT's volumes"}, "ground_state": {"method": "r²SCAN", "program": "dft", "energy_above_hull_meV_per_atom": 28, "magnetic_order": "none"}, "notes_on_the_results": {"notes": ["Without the coupling, neither edge is a threefold level that lies clear of the other bands, so no split-off energy is given."]}, "run_times": {"this_property": ["r²SCAN+SOC single point with band energies (12 atoms, 75 k-points, with a search for the band edges over many further k-points): 2.4 min on 16 vCPUs (Intel Xeon)."]}}